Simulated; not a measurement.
{"material": "amorphous Si₄₁B₃₄Li₂₅ oxide", "nominal_atomic_percent": {"B": 13.85, "Li": 10.18, "O": 59.27, "Si": 16.7}, "how_its_cells_were_made": "The learned potential PET-MAD-S 1.6 cooled 6 melts of about 100 atoms (starting temperature 3900 to 4400 K) at 110 to 120 K/ps, with its pressure corrected to DFT's, to 45% of their starting temperature, and then to 300 K in a few ps. VASP, in r²SCAN+rVV10 without spin, then relaxed each glass's atoms and volume at 0 K. Springs kept the hot anions from pairing. So fast a quench leaves more disorder than a real glass has, and the composition may really crystallise or unmix.", "caution": "Some of these results are doubtful; see the notes after them.", "cell": "Number 4 of 6. One cell's values scatter about the glass's.", "atoms_in_the_cell": {"B": 13, "Li": 11, "O": 59, "Si": 17}, "structure": {"method": "A learned potential's quench, last relaxed in r²SCAN+rVV10 by our DFT code.", "cubic_cell_side_angstrom": 10.847, "positions_angstrom": {"B": [[7.99, 6.74, 2.66], [4.26, 1.61, 2.52], [2.71, 1.99, 8.18], [5.0, 3.71, 1.65], [6.67, 9.7, 0.33], [0.08, 4.04, 0.1], [6.99, 2.72, 8.78], [6.16, 5.11, 9.4], [6.33, 10.38, 5.67], [2.08, 0.54, 1.81], [0.36, 0.08, 0.15], [6.68, 8.54, 8.85], [10.46, 5.56, 7.34]], "Li": [[4.68, 2.9, 9.91], [7.83, 9.87, 3.02], [9.04, 9.8, 10.74], [1.44, 3.82, 8.99], [8.74, 0.95, 1.52], [2.39, 2.65, 0.3], [9.28, 1.54, 4.54], [6.91, 2.36, 3.3], [2.86, 5.21, 0.65], [1.29, 1.71, 4.1], [7.5, 3.24, 0.36]], "O": [[9.86, 9.03, 8.43], [5.71, 5.48, 8.19], [7.47, 3.24, 7.56], [8.45, 7.76, 3.45], [5.37, 8.16, 8.73], [8.4, 5.46, 2.77], [1.36, 4.37, 0.07], [6.25, 6.1, 10.35], [6.09, 4.58, 1.67], [4.95, 0.43, 2.61], [3.55, 1.08, 7.53], [10.45, 6.35, 4.43], [5.45, 6.49, 3.83], [5.86, 1.78, 8.69], [8.24, 2.81, 2.02], [10.22, 4.65, 6.36], [9.4, 0.18, 3.15], [8.01, 2.17, 9.67], [10.43, 3.31, 9.84], [10.06, 3.78, 3.73], [9.9, 1.49, 7.97], [6.86, 9.99, 4.64], [5.07, 2.74, 2.64], [0.88, 5.62, 7.94], [10.8, 8.84, 3.64], [7.69, 2.44, 4.96], [1.46, 4.57, 4.68], [9.38, 8.3, 5.88], [2.9, 10.29, 1.36], [4.08, 3.76, 0.7], [5.33, 9.51, 0.61], [9.91, 0.79, 10.59], [5.76, 10.76, 6.77], [7.52, 8.17, 7.82], [0.06, 1.64, 5.45], [3.03, 2.68, 9.26], [7.57, 10.26, 1.13], [0.9, 10.26, 9.82], [1.45, 8.25, 8.13], [9.51, 6.46, 7.73], [0.78, 10.57, 7.17], [6.45, 3.83, 9.72], [7.06, 7.09, 1.71], [4.45, 6.6, 1.42], [6.56, 4.77, 5.54], [7.17, 9.24, 9.92], [1.26, 0.19, 2.99], [1.26, 1.04, 0.73], [5.19, 7.05, 6.3], [4.34, 8.74, 2.96], [10.71, 9.9, 1.12], [5.38, 2.48, 6.2], [1.47, 2.25, 7.61], [3.92, 5.0, 5.33], [2.83, 6.55, 3.49], [2.93, 1.71, 2.28], [3.37, 6.52, 8.26], [10.05, 4.43, 1.09], [2.07, 6.83, 5.98]], "Si": [[4.24, 7.16, 2.96], [10.72, 10.22, 2.75], [10.7, 4.79, 4.81], [5.36, 5.78, 5.28], [5.11, 1.36, 7.32], [0.57, 9.59, 8.43], [5.97, 6.08, 1.07], [9.15, 4.06, 2.39], [9.6, 1.93, 9.48], [4.91, 6.87, 7.88], [4.37, 9.94, 1.85], [9.81, 7.83, 4.39], [2.55, 5.74, 4.87], [9.08, 8.01, 7.45], [1.94, 6.84, 7.6], [6.86, 3.22, 6.05], [0.32, 1.28, 6.95]]}}, "density": {"method": "The volume that VASP's r²SCAN+rVV10 gave after the learned potential's quench.", "known_error": "It was 4% from the measured density (root mean square) in 45 oxide glasses and dense films.", "g_per_cm3": 2.13}, "thermal_conductivity": {"method": "Calculated by the harmonic theory of Allen and Feldman, in r²SCAN+rVV10 without spin, by our plane-wave PAW DFT code. That relaxed the cell's atoms again at its volume, to 0.003 eV/Å, and found its force constants by perturbation theory, at 500 eV and Γ. They were interpolated to 4×4×4 wavevectors, with the long-ranged forces of the Born charges. A mode's diffusivity sums its couplings to the others by the heat flux, and we gave that sum's delta function a Gaussian's standard deviation of 1.6 meV, which is four spacings of the lower half of the modes. The modes have Bose–Einstein statistics, and the structure is frozen at every temperature. Anharmonicity, the long free paths of sound waves, any electrons' heat and a film's interfaces are left out.", "known_error": "It usually reads low, and it failed its check on films. For about 55 bulk oxide glasses at room temperature, it gave a median 0.8 of the measured value, and 0.65 to 1.1 for eight in ten. About a quarter of those were measured as diffusivities, which we multiplied by our own heat capacities. For 19 oxide and nitride films the median was 0.8 too, but that range was 0.5 to 1.6, and it predicted the changes between one laboratory's films no better than assuming none. In–Zn and In–Ga–Zn oxides read 0.45 to 0.75, and no oxide of Hf or Zr could be checked. Other temperatures are nearly unchecked, and the cold values can be much lower still, as Si₃N₄'s was at 100 K.", "at_300_k_w_per_m_k": 0.728, "along_x_y_and_z_at_300_k_w_per_m_k": [0.821, 0.563, 0.801], "by_temperature_w_per_m_k": {"100 K": 0.349, "150 K": 0.49, "200 K": 0.592, "250 K": 0.669, "300 K": 0.728, "400 K": 0.812, "500 K": 0.866, "600 K": 0.902}}, "dielectric_response": {"method": "Perturbation theory in r²SCAN+rVV10 by our DFT code, on a shifted 2×2×2 mesh, with the ions' part from the harmonic modes at Γ. One soft mode can dominate that part in a cell.", "known_error": "These weren't themselves checked against measurements. In 356 oxide cells both constants were a median 2% above those of a method in VASP, whose static constant erred by about 25% against measured oxides. That one was 1.6 to 1.8 times too high for five of nine films with much La or Zr, and only 0.4 to 0.6 of the four highest measured constants, those of Nb₂O₅, SrTa₂O₆, LaLuO₃ and a bismuth borate.", "electronic_dielectric_constant": 2.22, "static_dielectric_constant": 4.48, "mean_born_charges_e": {"B": 2.15, "Li": 1.04, "O": -1.58, "Si": 3.15}}, "notes_on_the_results": {"caution": ["In this cell, as last relaxed in r²SCAN+rVV10 by our DFT code, boron has only two neighbours within 2 Å at 1 of 13 sites. The learned potential's fast quench often leaves such atoms, which a real glass needn't have. In r²SCAN+rVV10, cells with them typically have a harmonic mode at 1,800 to 2,100 cm⁻¹, which cells without them lack."]}, "run_times": ["r²SCAN+rVV10 relaxation, perturbation theory with a field and Allen–Feldman sums in our DFT code (100 atoms): 334 s on 16 vCPUs (AMD EPYC)."]}